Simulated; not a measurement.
{"formula": "Ca3Pd2", "space_group": "R-3", "property": "Bader charges", "method": {"name": "r²SCAN, with Bader's analysis of the density", "program": "our DFT code", "known_error": "In our tests on over 100 crystals, our DFT code's and VASP's mean charges of an element differed by 0.01 e in the median, and by about 0.3 e at most, in perchlorates, where our DFT code's match a calculation with all the electrons."}, "notes": ["A Bader charge is not an oxidation state: in a salt it's usually smaller, and in an alloy it also counts how the atoms share the space.", "Our own script averages the atoms' charges, and gives any maximum of the density on a bond between two like atoms of a non-metal or metalloid to those atoms.", "Electrons between the atoms, as in an electride, count as an atom's unless the density has a maximum there."], "structure": {"cell": {"a": 8.924, "c": 16.886}, "sites": [["Ca", "3a", 0, 0, 0], ["Ca", "6c", 0, 0, 0.2036], ["Ca", "18f", 0.0119, 0.2616, 0.5933], ["Pd", "18f", 0.0213, 0.6093, 0.5657]], "relaxed_in": "r²SCAN", "starting_structure": "a calculated one from the Materials Project"}, "values": {"mean_charges_e": {"Ca": 1.27, "Pd": -1.9}, "mean_basin_volumes_Å3": {"Ca": 16.6, "Pd": 39.8}}, "ground_state": {"method": "r²SCAN", "program": "our DFT code", "energy_above_hull_meV_per_atom": 0, "magnetic_order": "none"}, "run_times": {"this_property": ["Our DFT code, r²SCAN single point with Bader charges (15 atoms, 324 k-points): 11 s on 16 vCPUs (AMD EPYC)."]}}